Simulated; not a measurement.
{"formula": "LaRhAl2", "space_group": "Cmcm", "property": "Bader charges", "method": {"name": "r²SCAN, with Bader's analysis of the density", "program": "our DFT code", "known_error": "In our tests on over 100 crystals, our DFT code's and VASP's mean charges of an element differed by 0.01 e in the median, and by about 0.3 e at most, in perchlorates, where our DFT code's match a calculation with all the electrons."}, "notes": ["A Bader charge is not an oxidation state: in a salt it's usually smaller, and in an alloy it also counts how the atoms share the space.", "Our own script averages the atoms' charges, and gives any maximum of the density on a bond between two like atoms of a non-metal or metalloid to those atoms.", "Electrons between the atoms, as in an electride, count as an atom's unless the density has a maximum there."], "structure": {"cell": {"a": 4.276, "b": 10.609, "c": 7.291}, "sites": [["La", "4c", 0, 0.0529, 0.25], ["Rh", "4c", 0, 0.7894, 0.25], ["Al", "8f", 0, 0.3282, 0.0576]], "relaxed_in": "r²SCAN", "starting_structure": "a calculated one from the Alexandria database"}, "values": {"mean_charges_e": {"La": 1.36, "Rh": -3.34, "Al": 0.99}, "mean_basin_volumes_Å3": {"La": 23.1, "Rh": 31.9, "Al": 13.8}}, "ground_state": {"method": "r²SCAN", "program": "our DFT code", "energy_above_hull_meV_per_atom": 0, "magnetic_order": "none"}, "run_times": {"this_property": ["Our DFT code, r²SCAN single point with Bader charges (8 atoms, 540 k-points): 30 s on 4 vCPUs (AMD EPYC)."]}}